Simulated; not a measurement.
{"fragment": "CH3NCH2", "formula": "C2H5N", "covered_by": "Si*, 21 in the cell, or 13.7 a nm²", "face": "NbSi₂(10-12)", "about": "Part of a network of reactions for the thermal atomic layer deposition of NbSi2 on itself. The slab was cut from the crystal at rev-vdW-DF2's lattice (a = 4.810, c = 6.607 Å), and is 7.6 Å thick, with its lowest 52% of atoms held and Si outermost. In rev-vdW-DF2 it had the lowest surface energy, by only 1 to 3%, of 24 endings of 6 low-index faces that aren't polar, each in its smallest cell, at chemical potentials midway between those of the film's equilibria with its two neighbouring solids. In rev-vdW-DF2's tests of this slab with Cl, CO and an adatom, a finer k-mesh than the energies' moved an energy of adsorption by up to 0.006 eV (0.5%), a wider cell (where the site was the same) by 0.01 eV (1.0%), and more held layers by 0.03 eV (2.5%), where the percentages are of those energies' mean size.", "method": "Plane-wave PAW DFT in our DFT code. rev-vdW-DF2 made the structures and vibrations, from starts that learned potentials proposed, and r²SCAN+rVV10, optB88-vdW and RPBE are single points on those structures. optB88-vdW is close kin to rev-vdW-DF2, so their agreement shows little. RPBE has no dispersion, so it binds large fragments too weakly, to the slab and to each other. A star marks what is adsorbed. Energies are electronic, with no zero-point energy unless they say so. PET-MAD ran with D3 dispersion. The slab is Nb27Si60, with its lowest 45 atoms held, in a cell of 1.53 nm² by 25 Å, with a dipole correction. Its k-mesh is 2×2 shifted for structures and 3×3 shifted for energies, which are extrapolated from a Gaussian smearing of 0.2 eV. Each energy had a search for lower electronic states. rev-vdW-DF2's also tested for a magnet, and the other methods have spin only where it found one. In a bond or a structure the slab's atoms are marked (s) and the layer's (l), and z is from the slab's highest atom under the layer alone. Atoms count as bonded within 1.22 times the sum of their covalent radii plus 0.1 Å, and hollows of different stacking aren't told apart. Wavenumbers are with the slab held still, so by the reduced mass the stretch of a bond to one of its atoms is too low, by up to about half where that atom is much the lighter. The layer is held still too, so the stretch of a heavy atom's bond to one of its light atoms can be several times too low. The layer serves as the surface. Its atoms stay near their places in the lowest arrangement found in which all touch the slab, and none of the slab's moves by over about 1.8 Å. Each energy is taken against that layer alone. Whatever the equation names is added to the whole layer. Whether such a layer would form, or last at a process's temperature, isn't tested here.", "the_layer_alone_in_rev-vdW-DF2": {"copies_by_their_bonds": {"Si to 1 Nb and 1 Si": 9, "Si to 1 Si": 4, "Si to 2 Nb and 2 Si": 2, "Si to 1 Nb and 3 Si": 2, "Si to 1 Nb and 2 Si": 2, "Si to 2 Nb and 1 Si": 1, "Si to 2 Si": 1}, "contacts_of_bonding_length_between_copies": {"Si–Si": 29}}, "known_errors": ["Against 9 binding energies of H, O and small molecules on Ru, Rh and Ir, derived from measurements, the mean absolute error was 0.33 eV (29% of the mean size) in rev-vdW-DF2, 0.49 (43%) in r²SCAN+rVV10, 0.33 (29%) in optB88-vdW and 0.29 (25%) in RPBE. In rev-vdW-DF2, all of them were too strong. RPBE's error is mostly that of NH₃ and two alkanes, which it binds too weakly or not at all. In rev-vdW-DF2, 7 differences between them of over 0.2 eV (0.61 on average) were 25% off, and 100% had the right sign. So rev-vdW-DF2 missed our pass mark (0.2 eV and 25%, with differences under 50% off and 85% right in sign). Trends between faces are barely tested. No measured case had a halogen, a precursor or a large ligand, or was on Mo or a compound.", "That check is of clean faces. Among spectators only two values were checked, water's binding among O on Ru and CO's barrier to burning among O on Rh (with 0.44 of a layer, against the measured 0.5), and the mean absolute error was 0.18 eV (20% of the mean size) in rev-vdW-DF2, 0.33 (37%) in r²SCAN+rVV10, 0.18 (21%) in optB88-vdW and 0.27 (30%) in RPBE. These are too few for a pass.", "A lower arrangement may exist. A fragment that is no step's reactant has seldom had such a start.", "Of 161 random states and tops on covered faces, a search twice as long from another seed found one lower by over 0.1 eV for 29 (18%), by 1.12 eV at most, and only a higher one for 25. It found one for 1 of the 2 that had none.", "In 14 random cases with no spin in the narrower cells, VASP's r²SCAN+rVV10 gave the saddles' heights over their two ends within 0.008 eV of this program's on average (1.0% of their mean size), and 0.04 eV at worst."], "search": "The learned potential PET-MAD relaxed 112 starts, and then 64 changes to the lowest. Another learned potential relaxed the lowest again, with more starts. DFT relaxed 5 of the proposed structures.", "reaction": "CH3NCH2(g) → CH3NCH2*", "its_energy_eV": {"covered": {"rev-vdW-DF2": -1.92, "r²SCAN+rVV10": -2.13, "optB88-vdW": -1.87, "RPBE": -0.96, "range": "1.17 eV, 68% of their mean size (0.26 eV without RPBE)", "signs": "agree"}, "clean": {"rev-vdW-DF2": -1.84, "r²SCAN+rVV10": -1.97, "optB88-vdW": -1.84, "RPBE": -0.87}}, "rise_from_the_clean_face_eV": {"rev-vdW-DF2": -0.08, "r²SCAN+rVV10": -0.16, "optB88-vdW": -0.02, "RPBE": -0.09, "range": "0.14 eV, of values near zero (0.14 eV without RPBE)", "signs": "too near zero to tell"}, "in_rev-vdW-DF2": {"bonded": "C to 1 Si; N to 1 Si", "bonded_on_the_clean_face": "C to 1 Si; N to 1 Nb and 1 Si", "bonds_to_the_slab_Å": {"C1–Si(l)": [1.91], "N4–Si(l)": [1.75]}, "own_bonds_Å": {"C1–H2": 1.11, "C1–H3": 1.11, "C1–N4": 1.46, "N4–C5": 1.46, "C5–H6": 1.11, "C5–H7": 1.1, "C5–H8": 1.1}, "bader_charge_e": -1.36, "bader_charges_e": {"C1": -0.3, "H2": 0.01, "H3": 0.02, "N4": -1.44, "C5": 0.34, "H6": 0.01, "H7": 0.01, "H8": 0.01}, "work_function_eV": {"the_layer_alone": 4.66, "with_it": 4.39}, "structure_Å": "C1 0.00 0.00 3.13; H2 -0.08 -0.97 3.67; H3 0.39 0.75 3.84; N4 -1.28 0.43 2.58; C5 -2.23 0.90 3.58; H6 -2.54 0.09 4.26; H7 -1.78 1.71 4.17; H8 -3.14 1.31 3.09; Si(l) 1.23 -0.17 1.67; Si(l) -1.64 0.10 0.91"}, "doubts": ["Some of these results are doubtful; see the notes after them."], "notes_on_the_results": {"doubts": ["CH3NCH2* moves an atom of the slab or the layer by 1.58 Å, so it doesn't simply lie on the face as that was cut."]}, "run_times": ["a search for a fragment's layers with the learned potential PET-MAD (120 atoms): 4,608 s on 16 vCPUs (AMD EPYC).", "anneals by molecular dynamics, and relaxations with a learned potential, and not DFT (108 atoms): 109 s on one shared H100.", "relaxations with a learned potential, and not DFT, 2 runs (108 to 116 atoms): 1 to 36 s each on one shared H100.", "rev-vdW-DF2 relaxation of a slab in our DFT code, 10 runs (108 to 116 atoms): 69 to 656 s each on 16 vCPUs (AMD EPYC, Intel Xeon).", "rev-vdW-DF2 single point on a slab in our DFT code, with a search for lower electronic states, 5 runs (108 to 116 atoms): 40 to 524 s each on 16 vCPUs (AMD EPYC, Intel Xeon).", "a search for a fragment's poses with the learned potential PET-MAD (116 atoms): 961 s on 16 vCPUs (AMD EPYC).", "r²SCAN+rVV10 single point on a slab in our DFT code, with a search for lower electronic states, 3 runs (108 to 116 atoms): 116 to 182 s each on 16 vCPUs (AMD EPYC).", "optB88-vdW single point on a slab in our DFT code, with a search for lower electronic states, 3 runs (108 to 116 atoms): 65 to 132 s each on 16 vCPUs (AMD EPYC, Intel Xeon).", "RPBE single point on a slab in our DFT code, with a search for lower electronic states, 3 runs (108 to 116 atoms): 37 to 125 s each on 16 vCPUs (AMD EPYC, Intel Xeon).", "rev-vdW-DF2 force constants of an adsorbate by finite differences in our DFT code, 2 runs (116 atoms): 972 to 1,388 s each on 16 vCPUs (Intel Xeon)."]}